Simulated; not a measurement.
{"formula": "BiMg2VO6", "space_group": "Cmcm", "property": "surface energy and band edges", "of": {"face": "(1 1 0)", "termination": "MgO, with 2 O at 0.09 Å beneath it as cut"}, "method": {"name": "r²SCAN on a slab, with HSE06 for the band edges that are marked so", "program": "dft", "known_error": "In our tests on ten faces, ionisation energies were on average 0.4 eV off in HSE06 and 0.8 in r²SCAN, and up to 1.1 and 1.7 too low (MgO), and seven faces' affinities 0.3 and 0.4 eV off on average, and up to 0.9 and 1.2; the surface energy is untested."}, "notes": ["The band edges are the crystal's own, and leave out the face's states in the gap.", "The cut breaks 10.0 Mg–O (2.04 Å) bonds per nm², for the two new faces together.", "The slab is bare and stoichiometric. A learned potential (PET-OMat) chose its cut and starting positions, from which r²SCAN relaxed it, with its middle held. A reconstruction may have been missed.", "The remaining notes are on the crystal's structure and ground state.", "With spin–orbit coupling a gap in r²SCAN is usually too narrow, so it needn't be nearer the real one than the gap without."], "values": {"surface_energy_J_per_m2": 0.92, "ionisation_energy_eV": 6.55, "electron_affinity_eV": 2.82, "ionisation_energy_hse06_eV": 7.21, "electron_affinity_hse06_eV": 2.52, "gap_at_face_eV": 3.6, "filled_surface_states_above_valence_top_eV": 0.13, "tensile_surface_stress_averaged_over_directions_N_per_m": 2.5, "outer_atoms_move_out_from_slab_middle_A": {"Mg": -0.21, "O": 0.05}}, "structure": {"cell": {"a": 7.909, "b": 12.312, "c": 5.448}, "sites": [["Bi", "4c", 0, 0.0921, 0.25], ["Mg", "8g", 0.1918, 0.4114, 0.25], ["V", "4c", 0, 0.6981, 0.25], ["O", "8e", 0.1693, 0, 0], ["O", "8f", 0, 0.3838, 0.0084], ["O", "8g", 0.1744, 0.7761, 0.25]], "relaxed_in": "r²SCAN", "starting_structure": "a calculated one from the Materials Project", "slab": {"atoms": 60, "thickness_A": 20.0, "surface_cell": {"a": 5.45, "b": 7.32, "gamma": 90.0}}}, "ground_state": {"method": "r²SCAN", "program": "dft", "energy_above_hull_meV_per_atom": 6, "magnetic_order": "none"}, "notes_on_the_results": {"notes": ["The values leave out spin–orbit coupling, which takes the crystal's gap from 3.73 to 3.42 eV, and can move both band edges.", "The remaining notes are on the crystal's structure and ground state.", "Without spin–orbit coupling, a wide gap in r²SCAN of an oxide of Bi is typically within about 10% of the measured edge of absorption."]}, "run_times": {"this_property": ["The learned potential PET-OMat, first guess at the structure, which DFT may not use (20 atoms): 7 s on 4 vCPUs (Intel Xeon).", "The learned potential PET-OMat, screening and relaxations of candidate slabs, 4 runs (at most 128 atoms): from 2.1 min (1 face) to 11 min (13 faces) on 16 vCPUs, summing to 23 min.", "r²SCAN relaxation in a fixed cell, 8 runs (cell with vacuum): from 18 s (40 atoms, 9 k-points, 6 steps) to 2.4 min (120 atoms, 6 k-points, 8 steps) on 16 vCPUs (AMD EPYC), summing to 5.9 min.", "r²SCAN single point, 7 runs (cell with vacuum): from 16 s (80 atoms, 2 k-points) to 68 s (120 atoms, 6 k-points) on 16 vCPUs (AMD EPYC), summing to 3.7 min.", "r²SCAN single point, 8 runs: from 16 s (20 atoms, 48 k-points) to 57 s (40 atoms, 12 k-points, cell with vacuum) on 4 vCPUs (AMD EPYC), summing to 4.5 min.", "r²SCAN single point with band energies, 4 runs (cell with vacuum): from 40 s (60 atoms, 12 k-points, bands at 22 k-points) to 1.9 min (120 atoms, 6 k-points, bands at 17 k-points) on 16 vCPUs (AMD EPYC), summing to 4.7 min.", "r²SCAN single point with band energies (20 atoms, 36 k-points, bands at 1 k-point): 12 s on 4 vCPUs (AMD EPYC).", "HSE06 single point with band energies (20 atoms, 36 k-points, bands at 3 k-points): 32 s on 16 vCPUs (AMD EPYC).", "HSE06 single point, 4 runs (cell with vacuum): from 4.9 min (40 atoms, 6 k-points) to 29 min (80 atoms, 2 k-points) on 16 vCPUs (AMD EPYC), summing to 47 min.", "Together these used 23 vCPU-hours.", "These runs were for 4 cuts of its faces together."]}}